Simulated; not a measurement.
{"formula": "MnRh2IrS8", "space_group": "P2/m", "property": "a calculation that gave no result", "of": {"calculation": "a Mössbauer calculation", "settings": {"element": "Ir"}}, "method": {"name": "a Mössbauer calculation, for the crystal as relaxed in r²SCAN", "program": "dft"}, "notes": ["The remaining notes are on the crystal's structure and ground state.", "Without a U, r²SCAN can turn an insulating sulfide or selenide with moments into a metal, as r²SCAN did GaV₄S₈ in our tests, though most such metals had no gap in HSE06 either."], "caution": "The crystal's structure or ground state is in some doubt; see the notes after the results.", "structure": {"cell": {"a": 4.701, "b": 7.126, "c": 5.615, "beta": 90.5}, "sites": [["Mn", "1a", 0, 0, 0], ["Rh", "2l", 0.5, 0.2456, 0.5], ["Ir", "1b", 0, 0.5, 0], ["S", "2m", 0.1979, 0, 0.635], ["S", "2n", 0.2073, 0.5, 0.6219], ["S", "4o", 0.2748, 0.2404, 0.1241]], "relaxed_in": "r²SCAN", "starting_structure": "a calculated one from the Alexandria database"}, "ground_state": {"method": "r²SCAN", "program": "dft", "energy_above_hull_meV_per_atom": 128, "magnetic_order": "antiferromagnetic", "kind_of_order_is_decided_in_this_method": false}, "notes_on_the_results": {"notes": ["The electrons settled in another state when they were calculated again.", "The remaining notes are on the crystal's structure and ground state.", "The magnetic order is undecided, since the lowest states are too close to rank with confidence. Only some starts reach its moments, and DFT often gives such a metal moments that the real one lacks, so this one's may not be real."]}, "run_times": {"this_calculation": ["r²SCAN single point with electric field gradients, 4 runs (24 atoms, spin-polarised, 800 eV cutoff): from 3.1 min (252 k-points) to 12 min (480 k-points) on 16 vCPUs (AMD EPYC), summing to 24 min."]}}